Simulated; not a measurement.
{"formula": "Sc2TiRu5Si2", "space_group": "P4/mbm", "property": "Mössbauer parameters", "of": {"nucleus": "99Ru"}, "method": {"name": "r²SCAN", "program": "dft", "known_error": "In our tests its isomer shifts missed 11 measured ones by 0.06 mm/s on average, of a range of 1.9."}, "notes": ["The parameters are for atoms at rest. Velocities are for the γ ray of 89.4 keV. The coupling is eQVzz, for the excited level's tabulated quadrupole moment Q of +231 mb (Stone, IAEA, INDC(NDS)-0833, 2021). A site's number counts its element's sites in the structure's order.", "The isomer shift is against Ru metal, from the density at the nucleus by a straight line that is fitted to the measured shifts of 11 sites. Four of those are complex ions, which we calculated in salts of our own choice. We haven't compared this nucleus's calculated couplings with measured ones."], "structure": {"cell": {"a": 9.727, "c": 3.164}, "sites": [["Sc", "4g", 0.172, 0.672, 0], ["Ti", "2a", 0, 0, 0], ["Ru", "2c", 0, 0.5, 0.5], ["Ru", "8j", 0.0688, 0.2049, 0.5], ["Si", "4g", 0.371, 0.871, 0]], "relaxed_in": "r²SCAN", "starting_structure": "a calculated one from the Alexandria database"}, "values": {"sites": {"Ru1": {"isomer_shift_mm_per_s": -0.26, "quadrupole_coupling_mm_per_s": 0.52, "Vzz_1e21_V_per_m2": 6.78, "asymmetry": 0.46, "Vzz_axis": "along c"}, "Ru2": {"isomer_shift_mm_per_s": -0.23, "quadrupole_coupling_mm_per_s": -0.31, "Vzz_1e21_V_per_m2": -3.96, "asymmetry": 0.46, "Vzz_axis": "at right angles to c"}}, "mean_isomer_shift_mm_per_s": -0.24}, "ground_state": {"method": "r²SCAN", "program": "dft", "energy_above_hull_meV_per_atom": 37, "magnetic_order": "none"}, "notes_on_the_results": {"notes": ["By Löwdin's projections, Ru1's d orbitals hold 7.60 electrons, and dxy + dx²−y² − (dxz + dyz)/2 − dz² is +0.15, with z along the axis of Vzz; Ru2's d orbitals hold 7.52 electrons, and dxy + dx²−y² − (dxz + dyz)/2 − dz² is −0.15, with z along the axis of Vzz. These counts move charge from anions to cations, so they compare only between sites with like neighbours, and to about 0.03 electron. A positive imbalance makes Vzz more positive, but uneven p orbitals, which aren't counted, often outweigh it."]}, "run_times": {"this_property": ["r²SCAN single point with electric field gradients, 2 runs (20 atoms): 12 s (288 k-points) and 30 s (640 k-points) on 16 vCPUs.", "r²SCAN single point (20 atoms, 288 k-points): 22 s on 16 vCPUs (AMD EPYC).", "Together these used 17 vCPU-minutes."]}}